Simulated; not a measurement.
{"formula": "Ta2Ni3Pt2", "space_group": "C2/m", "property": "electric field gradients and quadrupole couplings", "method": {"name": "r²SCAN", "program": "our DFT code", "known_error": "These runs use's own PAW data, which differ from the ground state's."}, "notes": ["The gradients are for atoms at rest. Vzz is the tensor's principal value of largest size. A coupling is the size of eQVzz/h, for the isotope's tabulated quadrupole moment Q (Stone, IAEA, INDC(NDS)-0833, 2021). A site's number counts its element's sites in the structure's order.", "Spin–orbit coupling is left out, which can move the gradients at and beside Ta and Pt. In our tests it moved some heavy elements' by next to nothing, and Bi's in Bi₂Se₃ by over half.", "We haven't compared a gradient at Pt with measurement, so the known error doesn't cover it."], "caution": "Some of these results are doubtful; see the notes after them.", "values": {"sites": {"Ta": {"Vzz_1e21_V_per_m2": -7.79, "asymmetry": 0.2, "isotope": "181Ta", "quadrupole_coupling_size_MHz": 597, "highest_NQR_line_MHz": 127}, "Ni1": {"Vzz_1e21_V_per_m2": -3.44, "asymmetry": 0.12, "isotope": "61Ni", "quadrupole_coupling_size_MHz": 13.5, "highest_NQR_line_MHz": 6.76}, "Ni2": {"Vzz_1e21_V_per_m2": 3.1, "asymmetry": 0.69, "isotope": "61Ni", "quadrupole_coupling_size_MHz": 12.1, "highest_NQR_line_MHz": 6.54}, "Pt": {"Vzz_1e21_V_per_m2": -8.92, "asymmetry": 0.55, "Vzz_axis": "along its bonds to Pt and Ta"}}}, "structure": {"cell": {"a": 8.689, "b": 3.639, "c": 6.151, "beta": 96.31}, "sites": [["Ta", "4i", 0.42, 0, 0.2613], ["Ni", "2a", 0, 0, 0], ["Ni", "4i", 0.2889, 0, 0.8782], ["Pt", "4i", 0.1377, 0, 0.4091]], "relaxed_in": "r²SCAN", "starting_structure": "a calculated one from the Alexandria database"}, "ground_state": {"method": "r²SCAN", "program": "our DFT code", "energy_above_hull_meV_per_atom": 23, "magnetic_order": "none"}, "notes_on_the_results": {"notes": ["By Löwdin's projections in our DFT code, Pt's d orbitals hold 8.89 electrons, and dxy + dx²−y² − (dxz + dyz)/2 − dz² is +0.02, with z along the axis of Vzz. These counts move charge from anions to cations, so they compare only between sites with like neighbours, and to about 0.03 electron. A positive imbalance makes Vzz more positive, but uneven p orbitals, which aren't counted, often outweigh it.", "The gradient at Pt is what is left of large parts that cancel.", "The gradient at Ni1 and Ni2 is less sure than the known error says. In our repeats of gradients over 0.3 × 10²¹ V/m² that passed our other checks, our DFT code's and VASP's sizes differed by over a quarter at 17 of 48 sites of Ni, against 4% of the sites of most other elements.", "At Ta, Ni1 and Ni2, a coarser mesh of k-points may change the gradient by up to a quarter, or by 0.04 × 10²¹ V/m² where it is small."]}, "run_times": {"this_property": ["Our DFT code, r²SCAN single point with electric field gradients (7 atoms, 4,224 k-points): 97 s on 16 vCPUs (Intel Xeon).", "Our DFT code, r²SCAN single point with electric field gradients on a coarser k-mesh as a check (7 atoms, 1,944 k-points): 2.6 min on 4 vCPUs (Intel Xeon).", "Our DFT code, r²SCAN single point (7 atoms, 960 k-points): 16 s on 16 vCPUs (AMD EPYC).", "Together these used 41 vCPU-minutes."]}}